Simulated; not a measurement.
{"formula": "Sc2Co5GaSi2", "space_group": "P4/mbm", "property": "magnetic ground state among collinear orders", "method": {"name": "r²SCAN", "program": "dft", "known_error": "On metals of V to Ni other than oxides and halides in our tests, it told rightly whether a magnet has a net moment or is an antiferromagnet in 82 of 96, made strong magnets' net moments 14% too large on average, and gave moments to 13 of 22 that have no magnetic order. Its competing phases and elements may have used any of our builds. Put on one zero, their energies agreed within 0.13 meV per atom in nine of ten, but about one magnetic run in fifty ended in another state."}, "notes": ["The moments are spins alone, and a site's is that within a sphere whose radius is about 0.4 of its atom's shortest bond.", "A label such as Co1 counts that element's sites, in the structure's order.", "r²SCAN puts the magnetic metals Cr, Fe and Co too low in energy beside many of their compounds, so one that has been made can seem unstable, most of all where that element is among its competing phases.", "Plain r²SCAN's moments in the antiferromagnetic metals that we tested were about right where the measured ones are large, but 1 to 2 μB too high where those are about 2 μB or less. Plain r²SCAN also gives moments, small or large, to many metals that have no magnetic order."], "caution": "Some of these results are doubtful; see the notes after them.", "values": {"magnetic_order": "antiferromagnetic", "kind_of_order_is_decided_in_this_method": false, "net_moment_μB_per_formula_unit": 0.0, "site_moments_μB": {"Co1": [0.1, -0.1], "Co2": [1.02, -1.02]}, "list_of_orders": [{"order": "parallel spins", "energy_meV_per_magnetic_atom": 0}, {"order": "spins opposed in none of the Co1–Co2 pairs at 2.74 Å, none of the Co2–Co2 pairs at 2.84 Å and all of the Co1–Co1 pairs at 3.09 Å", "energy_meV_per_magnetic_atom": 9.2}, {"order": "the ground state's order (spins opposed in all of the Co2–Co2 pairs at 2.84 Å)", "energy_meV_per_magnetic_atom": 10.2}]}, "structure": {"cell": {"a": 9.106, "c": 3.172}, "sites": [["Sc", "4g", 0.1752, 0.6752, 0], ["Co", "2c", 0, 0.5, 0.5], ["Co", "8j", 0.065, 0.2096, 0.5], ["Ga", "2a", 0, 0, 0], ["Si", "4g", 0.3786, 0.8786, 0]], "relaxed_in": "r²SCAN", "starting_structure": "a calculated one from the Alexandria database"}, "ground_state": {"method": "r²SCAN", "program": "dft", "energy_above_hull_meV_per_atom": 99}, "notes_on_the_results": {"notes": ["By their coarse meshes of k-points, the list's energies can be several meV off.", "The magnetic order is undecided, since the lowest states are too close to rank with confidence. One of them has a net moment of 1.9 μB per formula unit, and the values are for another. Spins are opposed in all of the Co2–Co2 pairs at 2.83 Å and in none at 2.90 Å.", "This is the lowest state found from ten collinear starts. The list's distances and energies, per magnetic atom, are from rougher runs with fewer k-points, on the structure relaxed from parallel spins. With the two compared states relaxed and with the full k-points, this state lies 3.3 meV per magnetic atom below parallel spins. The list leaves out further states, from +17.0 up. The atoms that count as magnetic here are 4/5 of the Co.", "This order ends lower than in the list, after a relaxation that strains the crystal by up to 2.7%."]}}